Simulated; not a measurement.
{"formula": "NiGa2O4", "space_group": "Imma", "property": "surface energy and band edges", "of": {"face": "(0 1 1)", "termination": "half a plane of Ga, with Ni at 0.57 Å beneath it as cut"}, "method": {"name": "r²SCAN+U (U = 2.4 eV on Ni) on a slab", "program": "dft"}, "notes": ["The cut leaves half of one plane on each side, and a face that ends in a whole plane can have very different values.", "The cut breaks 10.1 Ga–O (1.98 to 2.01 Å) and 6.7 Ni–O (1.98 Å) bonds per nm², for the two new faces together.", "In the slab, the orbitals that have a U started from the crystal's own filling. The free atoms were slightly shaken. The outer ions' other fillings weren't searched, and one may lie lower.", "The slab is bare and stoichiometric. A learned potential (PET-OMat) chose its cut and starting positions, from which r²SCAN+U relaxed it.", "The remaining notes are on the crystal's structure and ground state.", "In our tests on oxides of divalent Mn or Ni, the gap in r²SCAN with a U was mostly too narrow, by up to 1.8 eV.", "r²SCAN+U can choose the wrong magnetic order, or give one to a crystal that really has none.", "With a U, an order of the d orbitals can distort a crystal far more than it really does."], "caution": "Some of these results are doubtful; see the notes after them.", "values": {"surface_energy_J_per_m2": null, "ionisation_energy_eV": null, "electron_affinity_eV": null}, "structure": {"cell": {"a": 5.865, "b": 6.04, "c": 8.178}, "sites": [["Ni", "4e", 0, 0.25, 0.6334], ["Ga", "4a", 0, 0, 0], ["Ga", "4c", 0.25, 0.25, 0.25], ["O", "8h", 0, 0.0306, 0.2413], ["O", "8i", 0.2259, 0.25, 0.0069]], "relaxed_in": "r²SCAN+U (U = 2.4 eV on Ni)", "starting_structure": "a calculated one from the Materials Project", "slab": {"atoms": 84, "thickness_A": 14.6, "surface_cell": {"a": 5.86, "b": 10.17, "gamma": 90.0}}}, "ground_state": {"method": "r²SCAN+U", "program": "dft", "energy_above_hull_meV_per_atom": 97, "magnetic_order": "antiferromagnetic"}, "notes_on_the_results": {"notes": ["The slab, or the cell that it's set against, may not have kept the crystal's state of spins and orbitals. So its figures are unreliable, and none is given as a value.", "The remaining notes are on the crystal's structure and ground state.", "The crystal's relaxation began in space group I4_1/amd with 14 atoms in the primitive cell, and didn't keep that symmetry.", "The crystal lies 97 meV per atom above another structure of this formula, one from OQMD in space group P4_122."], "on_the_method": {"known_error": "None applies, since it gives no value."}}, "run_times": {"this_property": ["The learned potential PET-OMat, first guess at the structure, which DFT may not use (28 atoms): 14 s on 4 vCPUs (AMD EPYC).", "The learned potential PET-OMat, screening and relaxations of candidate slabs, 4 runs: from 2.3 min (at most 96 atoms, 1 face) to 15 min (at most 200 atoms, 6 faces) on 16 vCPUs (AMD EPYC), summing to 28 min.", "r²SCAN+U relaxation in a fixed cell, 7 runs (spin-polarised): from 73 s (28 atoms, 54 k-points, 6 steps) to 22 min (84 atoms, 6 k-points, cell with vacuum, 21 steps) on 16 vCPUs, summing to 70 min.", "r²SCAN+U single point, 6 runs (spin-polarised): from 10 s (28 atoms, 54 k-points) to 4.6 min (84 atoms, 15 k-points, cell with vacuum) on 16 vCPUs, summing to 12 min.", "r²SCAN+U single point, 2 runs (28 atoms, spin-polarised): 28 s (40 k-points) and 34 s (48 k-points) on 4 vCPUs (AMD EPYC).", "r²SCAN+U single point with band energies (28 atoms, 24 k-points, bands at 1 k-point, spin-polarised): 20 s on 4 vCPUs (AMD EPYC).", "HSE06 single point (28 atoms, 24 k-points, spin-polarised): 84 s on 16 vCPUs (Intel Xeon).", "Together these used 30 vCPU-hours.", "These runs were for 4 cuts of its faces together."]}}